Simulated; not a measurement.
{"formula": "Hf12Al3Sn", "space_group": "P4/mmm", "property": "Bader charges", "method": {"name": "r²SCAN, with Bader's analysis of the density", "program": "our DFT code", "known_error": "In our tests on over 100 crystals, our DFT code's and VASP's mean charges of an element differed by 0.01 e in the median, and by about 0.3 e at most, in perchlorates, where our DFT code's match a calculation with all the electrons."}, "notes": ["Sites are numbered by element in the order of the structure's list, and are given only where an element's atoms differ by 0.05 e or more.", "A Bader charge is not an oxidation state: in a salt it's usually smaller, and in an alloy it also counts how the atoms share the space.", "Our own script averages the atoms' charges, and gives any maximum of the density on a bond between two like atoms of a non-metal or metalloid to those atoms.", "Electrons between the atoms, as in an electride, count as an atom's unless the density has a maximum there.", "The values leave out spin–orbit coupling."], "structure": {"cell": {"a": 4.322, "c": 17.548}, "sites": [["Hf", "1a", 0, 0, 0], ["Hf", "1b", 0, 0, 0.5], ["Hf", "2g", 0, 0, 0.2455], ["Hf", "4i", 0, 0.5, 0.1229], ["Hf", "4i", 0, 0.5, 0.3681], ["Al", "1c", 0.5, 0.5, 0], ["Al", "2h", 0.5, 0.5, 0.2473], ["Sn", "1d", 0.5, 0.5, 0.5]], "relaxed_in": "r²SCAN", "starting_structure": "a calculated one from the Alexandria database"}, "values": {"mean_charges_e": {"Hf": 0.36, "Al": -0.94, "Sn": -1.52}, "charges_of_unlike_sites_e": {"Hf1": 0.32, "Hf2": 0.59, "Hf3": 0.31, "Hf4": 0.31, "Hf5": 0.39}, "mean_basin_volumes_Å3": {"Hf": 19.6, "Al": 21.4, "Sn": 28.3}}, "ground_state": {"method": "r²SCAN", "program": "our DFT code", "energy_above_hull_meV_per_atom": 25, "magnetic_order": "none"}, "run_times": {"this_property": ["Our DFT code, r²SCAN single point with Bader charges (16 atoms, 676 k-points): 44 s on 16 vCPUs (Intel Xeon)."]}}